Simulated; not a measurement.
{"formula": "Ir2CrGa", "space_group": "P4/mmm", "property": "magnetic ground state among collinear orders", "method": {"name": "r²SCAN", "program": "dft", "known_error": "On metals of V to Ni other than oxides and halides in our tests, it told rightly whether a magnet has a net moment or is an antiferromagnet in 82 of 96, made strong magnets' net moments 14% too large on average, and gave moments to 13 of 22 that have no magnetic order. Its competing phases and elements may have used any of our builds. Put on one zero, their energies agreed within 0.13 meV per atom in nine of ten, but about one magnetic run in fifty ended in another state."}, "notes": ["The moments are spins alone, and a site's is that within a sphere whose radius is about 0.4 of its atom's shortest bond.", "The values with spin–orbit coupling rest on a further run, with no atom moved and the spins started along c. All the others leave it out.", "Plain r²SCAN's moments in the antiferromagnetic metals that we tested were about right where the measured ones are large, but 1 to 2 μB too high where those are about 2 μB or less. Plain r²SCAN also gives moments, small or large, to many metals that have no magnetic order."], "caution": "Some of these results are doubtful; see the notes after them.", "structure": {"cell": {"a": 2.834, "c": 6.829}, "sites": [["Ir", "2g", 0, 0, 0.2544], ["Cr", "1c", 0.5, 0.5, 0], ["Ga", "1d", 0.5, 0.5, 0.5]], "relaxed_in": "r²SCAN", "starting_structure": "a calculated one from the Alexandria database"}, "values": {"magnetic_order": "antiferromagnetic", "kind_of_order_is_decided_in_this_method": true, "net_moment_μB_per_formula_unit": 0.0, "site_moments_μB": {"Cr": [2.45, -2.45]}, "with_spin_orbit": {"sizes_of_spin_moments_μB": {"Cr": 2.45}}, "without_it_on_the_same_k_points": {"sizes_of_spin_moments_μB": {"Cr": 2.43}}, "list_of_orders": [{"order": "the ground state's order (spins opposed in all of the Cr–Cr pairs at 2.83 Å, none at 4.00 Å and all at 6.90 Å)", "energy_meV_per_magnetic_atom": -265}, {"order": "spins opposed in all of the Cr–Cr pairs at 2.83 Å, none at 4.00 Å and none at 6.90 Å", "energy_meV_per_magnetic_atom": -239}, {"order": "spins opposed in half of the Cr–Cr pairs at 2.83 Å, all at 4.00 Å and all at 6.90 Å", "energy_meV_per_magnetic_atom": -150}, {"order": "spins opposed in half of the Cr–Cr pairs at 2.83 Å, half at 4.00 Å and none at 6.90 Å", "energy_meV_per_magnetic_atom": -145}, {"order": "parallel spins", "energy_meV_per_magnetic_atom": 0}]}, "ground_state": {"method": "r²SCAN", "program": "dft", "energy_above_hull_meV_per_atom": 0}, "notes_on_the_results": {"notes": ["By their coarse meshes of k-points, the list's energies can be several meV off.", "Spins are opposed in all of the Cr–Cr pairs at 2.83 Å and in none at 4.01 Å. The spins form alternating (111) layers, 1.9 Å apart.", "This is the lowest state found from eight collinear starts. The list's distances and energies, per Cr, are from rougher runs with fewer k-points, on the structure relaxed from parallel spins. With the two compared states relaxed and with the full k-points, this state lies 277 meV per Cr below parallel spins. The list leaves out further states, from −116 up."]}}